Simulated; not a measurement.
{"formula": "MgTi4Co5", "space_group": "P4/mmm", "property": "magnetic moments under pressure", "method": {"name": "r²SCAN, from cells of slightly less and more volume with the shape and atoms relaxed, at 0 K", "program": "dft", "known_error": "In our tests of r²SCAN on three strongly magnetic metals, the net moment's fall with pressure was within 12% of the measured one in two of them, but three times too small in YFe₂, and in 29 crystals whose d ln m/d ln V was 1 or more, another meta-GGA found no magnetic order in half, and typically differed by a factor of two in the rest."}, "notes": ["The remaining notes are on the crystal's structure and ground state.", "r²SCAN puts the magnetic metals Cr, Fe and Co too low in energy beside many of their compounds, so one that has been made can seem unstable, most of all where that element is among its competing phases.", "r²SCAN can give a metal moments that are too large, or that the real one lacks, and can choose the wrong order."], "caution": "The crystal's structure or ground state is in some doubt; see the notes after the results.", "structure": {"cell": {"a": 2.985, "c": 15.092}, "sites": [["Mg", "1a", 0, 0, 0], ["Ti", "2g", 0, 0, 0.1997], ["Ti", "2g", 0, 0, 0.4002], ["Co", "1d", 0.5, 0.5, 0.5], ["Co", "2h", 0.5, 0.5, 0.1152], ["Co", "2h", 0.5, 0.5, 0.3046]], "relaxed_in": "r²SCAN", "starting_structure": "a calculated one from the Alexandria database"}, "values": {"log_moment_slope_with_log_volume": 2.16, "hydrostatic_bulk_modulus_GPa": 128}, "ground_state": {"method": "r²SCAN", "program": "dft", "energy_above_hull_meV_per_atom": 11, "magnetic_order": "ferromagnetic", "kind_of_order_is_decided_in_this_method": false}, "notes_on_the_results": {"notes": ["With 2% less and more volume (steps of 0.02 in ln V), and the shape and atoms relaxed, in the same magnetic order, the pressure changes by +2.67 and −2.45 GPa, which is a bulk modulus of 128 GPa. Each 1% of volume changes a by 0.29% and c by 0.42%.", "The integral of the spin density's size, which is 0.91 μB per atom, changes by −4.39% when squeezed and by +4.24% when stretched, so d ln m/d ln V is 2.16. The net moment changes by −0.087 and +0.089 μB per formula unit.", "The remaining notes are on the crystal's structure and ground state.", "The magnetic order is undecided, since the lowest states are too close to rank with confidence."]}, "run_times": {"this_property": ["r²SCAN relaxation in a fixed cell, 5 runs (10 atoms, 676 k-points, spin-polarised): from 14 s (1 step) to 48 s (4 steps) on 16 vCPUs (AMD EPYC), summing to 2.4 min."]}}